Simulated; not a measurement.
{"formula": "Tl3Y2SbS6", "space_group": "C2/m", "property": "band gap", "method": {"name": "HSE06, without phonons or spin–orbit coupling, but for the values that name the coupling", "program": "dft", "known_error": "In our tests on 150 semiconductors to which it gave 1 to 4 eV, HSE06 missed the measured gap by 0.3 eV on average, and was up to about 1 eV too narrow in ionic ones."}, "notes": ["The change that spin–orbit coupling makes to the gap is from HSE06 made self-consistent with it.", "In our tests on 16 gaps under 4 eV, HSE06 with the coupling was 0.2 eV narrower than measured on average, and it can be 1 eV narrower in an ionic crystal.", "Coordinates of k are in the reciprocal axes of the conventional cell."], "structure": {"cell": {"a": 6.931, "b": 12.012, "c": 7.76, "beta": 107.34}, "sites": [["Tl", "2a", 0, 0, 0], ["Tl", "4g", 0, 0.3324, 0], ["Y", "4h", 0, 0.1666, 0.5], ["Sb", "2d", 0, 0.5, 0.5], ["S", "4i", 0.2334, 0, 0.7018], ["S", "8j", 0.2338, 0.333, 0.7004]], "relaxed_in": "r²SCAN+rVV10", "starting_structure": "a calculated one from the Alexandria database"}, "values": {"band_gap_eV": 1.45, "gap_type": "indirect", "valence_top_at": "zone-boundary point k = (0, 0, 0.5)", "conduction_bottom_at": "zone-boundary point k = (0, 1, 0)", "least_direct_gap_eV": 1.77, "least_direct_gap_at": "zone-boundary point k = (0, 1, 0)", "band_gap_with_spin_orbit_eV": 1.31, "least_direct_gap_with_spin_orbit_eV": 1.64}, "ground_state": {"method": "r²SCAN+rVV10", "program": "dft", "energy_above_hull_meV_per_atom": 11, "band_gap_eV": 1.13, "band_gap_with_spin_orbit_eV": 0.99, "magnetic_order": "none"}, "run_times": {"this_property": ["HSE06 single point with band energies, 2 runs (12 atoms): 11 s (48 k-points, bands at 2 k-points) and 16 s (18 k-points, bands at 1 k-point) on 16 vCPUs.", "HSE06+SOC single point with band energies (12 atoms, 18 k-points, bands at 1 k-point): 84 s on 16 vCPUs (Intel Xeon).", "Together these used 30 vCPU-minutes."]}}